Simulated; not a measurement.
{"formula": "Na14Mn2O9", "space_group": "P-3", "property": "electronic permittivity and Born charges", "method": {"name": "HSE06 perturbation theory, with the ions held, on the structure from r²SCAN+U (U = 1.7 eV on Mn), in its magnetic order", "program": "dft", "known_error": "In our tests of HSE06 on 15 magnetic insulators, beside four in which it gave no value or didn't finish, the electronic permittivity was typically 6% from the measured one, and no crystal's mean error was much over 10%, except in two compounds of Eu, whose values were 20 and 51% too high."}, "notes": ["The indices and the reflectance, at normal incidence, hold well below the gap and above the vibrations, and the polarisability is by Clausius and Mossotti's relation.", "Tensors have x along a and y in the plane of a and b, and a Born tensor is that of the atom at its site's listed position, with a row for each direction of the field. An element's sites are numbered in the structure's order.", "The structure's stability wasn't tested in HSE06.", "The remaining notes are on the crystal's structure and ground state.", "In our tests on oxides of divalent Mn or Ni, the gap in r²SCAN with a U was mostly too narrow, by up to 1.8 eV.", "r²SCAN+U can choose the wrong magnetic order, or give one to a crystal that really has none."], "caution": "Some of these results are doubtful; see the notes after them.", "structure": {"cell": {"a": 6.625, "c": 9.287}, "sites": [["Na", "2c", 0, 0, 0.2522], ["Na", "6g", 0.0398, 0.36, 0.0912], ["Na", "6g", 0.0663, 0.6901, 0.4088], ["Mn", "2d", "1/3", "2/3", 0.7379], ["O", "1a", 0, 0, 0], ["O", "2d", "1/3", "2/3", 0.9615], ["O", "6g", 0.0525, 0.6953, 0.6625]], "relaxed_in": "r²SCAN+U (U = 1.7 eV on Mn)", "starting_structure": "a measured one from the Crystallography Open Database"}, "values": {"electronic_permittivity": 2.82, "refractive_index": 1.68, "principal_refractive_indices": [1.678, 1.679, 1.679], "birefringence": 0.0, "reflectance_below_the_gap": 0.064, "electronic_polarisability_Å3_per_formula_unit": 31.8, "electronic_permittivity_tensor": [[2.82, 0, 0], [0, 2.82, 0], [0, 0, 2.82]], "born_charges_e": [{"site": "Na1", "mean": 0.93, "tensor": [[0.95, -0.02, 0], [0.02, 0.95, 0], [0, 0, 0.9]]}, {"site": "Na2", "mean": 0.92, "tensor": [[0.99, -0.02, -0.1], [-0.02, 0.9, -0.03], [-0.1, -0.06, 0.88]]}, {"site": "Na3", "mean": 0.97, "tensor": [[0.91, 0.09, 0.11], [0.07, 0.99, 0.02], [0.09, 0.03, 1.01]]}, {"site": "Mn", "mean": 1.71, "tensor": [[1.71, -0.01, 0], [0.01, 1.71, 0], [0, 0, 1.7]]}, {"site": "O1", "mean": -1.77, "tensor": [[-1.81, 0.02, 0], [-0.02, -1.81, 0], [0, 0, -1.7]]}, {"site": "O2", "mean": -1.82, "tensor": [[-1.63, 0, 0], [0, -1.63, 0], [0, 0, -2.2]]}, {"site": "O3", "mean": -1.87, "tensor": [[-2.27, 0.07, -0.23], [0.06, -1.6, -0.01], [-0.25, -0.01, -1.74]]}]}, "ground_state": {"method": "r²SCAN+U", "program": "dft", "energy_above_hull_meV_per_atom": 0, "magnetic_order": "ferromagnetic"}, "notes_on_the_results": {"notes": ["Where the gap without exact exchange is narrow or closed, as it is here, HSE06's electronic permittivity can be far off."]}, "run_times": {"this_property": ["HSE06 single point (25 atoms, 24 k-points, spin-polarised): 41 s on 16 vCPUs (AMD EPYC).", "HSE06 DFPT permittivity and Born charges with their ground state (25 atoms, 24 k-points, further k-points of its own for the field's response, spin-polarised): 14 min on 32 vCPUs (Intel Xeon).", "Together these used 7.6 vCPU-hours."]}}